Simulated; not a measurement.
{"formula": "AcPd4Cd", "space_group": "F-43m", "property": "optical response and colour of a metal", "method": {"name": "r²SCAN", "program": "dft", "known_error": "In our tests on 21 metals, its reflectance near 633 nm missed the measured one by 4 percentage points in the median, but by 19 to 28 in copper, TiN and AuAl₂, and in an earlier test by 38 in VN."}, "notes": ["The spectrum is that of independent particles, without local fields or spin–orbit coupling. The free electrons' damping isn't calculated, but taken as 0.1 eV. The transitions between bands are smeared by 0.1 eV, and their lifetimes, which would smooth peaks and dips, are left out.", "A reflectance is a flat surface's at normal incidence, and the colour is that of its mirror reflection in daylight. They and ε are means over polarisations. The film is free-standing and has that mean ε, and the sunlight is AM1.5G. The sphere is far smaller than the wavelength, and a value for a range is a mean over photon energy. The dip is the lowest clear local minimum from 390 to 750 nm, and its place is only rough.", "The lowest plasmon is taken as the first energy at which ε₁ rises through zero with an ε₂ under 2, or under 5 if that zero is sharp. The strongest peak of energy loss can lie far higher. Over 8 eV ε₁ often grazes zero, so the plasmon can be many eV wide, and another zero could have counted. Its energy hasn't been tested against measurement."], "structure": {"cell": {"a": 7.757}, "sites": [["Ac", "4a", 0, 0, 0], ["Pd", "16e", 0.6241, 0.6241, 0.6241], ["Cd", "4c", 0.25, 0.25, 0.25]], "relaxed_in": "r²SCAN", "starting_structure": "a calculated one from the Open Quantum Materials Database"}, "values": {"unscreened_plasma_energy_of_free_electrons_eV": 3.73, "lowest_plasmon_eV": 10.28, "interband_onset_eV": null, "reflectance_percent": {"450 nm": 59, "550 nm": 60, "633 nm": 57, "650 nm": 55}, "permittivity_at_633_nm": {"ε1": 3.4, "ε2": 28}, "dip_in_reflectance": {"wavelength_nm": 700, "reflectance_percent": 51}, "interband_ε2": {"0.5 eV": 20, "0.75 eV": 20, "1 eV": 37, "1.25 eV": 39, "1.5 eV": 25, "2 eV": 28, "3 eV": 8.5, "5 eV": 8.2}, "colour_CIELAB": {"L*": 81, "a*": 0, "b*": 1, "C*": 1}, "sunlight_absorbed_by_an_opaque_piece_percent": 43, "daylight_through_a_10_nm_film_percent": 20, "absorption_of_a_small_sphere_in_water_um2_per_um3": {"400 to 700 nm": 17, "700 to 1350 nm": 4.8}, "mean_interband_ε2_from_800_to_2500_nm": 29}, "ground_state": {"method": "r²SCAN", "program": "dft", "energy_above_hull_meV_per_atom": 9, "magnetic_order": "none"}, "notes_on_the_results": {"notes": ["The mean ε₁ first rises through zero at 0.65 eV, but with an ε₂ of 21 that is too damped to count as a plasmon. The lowest zero that is sharp, or has little loss, is the plasmon at 10.28 eV.", "Up to 8 eV, the mean ε₂ of the transitions between bands has local peaks of 38 at 1.2 eV, 28 at 2.0 eV and 8.3 at 5.0 eV. It is already over 1 at 0.3 eV, the lowest energy that is looked at, so no onset is given. A clear window, in which it stays under 1 just above the plasmon, is looked for only where the plasmon lies under 5 eV.", "Between 0.5 and 5 eV, a small sphere of it in water absorbs with its most prominent peak at 3.68 eV, where its cross-section for each volume is 51 μm² per μm³ and ε is −0.80 + 6.7i. The sphere's plasmon needs ε₁ near −3.5 and a small ε₂."]}, "run_times": {"this_property": ["r²SCAN single point with independent-particle optics (6 atoms, 8×8×8 k-mesh, 67 empty bands, k·p interpolation between the k-points): 4.3 min on 4 vCPUs (Intel Xeon)."]}}